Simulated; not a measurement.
{"formula": "CsZnPdF6", "space_group": "Imma", "property": "band gap", "method": {"name": "HSE06, without phonons or spin–orbit coupling", "program": "dft", "known_error": "In our one test on a magnet of a 4d or 5d metal HSE06's gap was about 2 eV wider than the measured one, and in 44 magnetic insulators of 3d metals it missed by 0.7 eV on average."}, "notes": ["Whether the gap is direct is judged in the zone of the magnetic cell, which is twice as large as the crystal's primitive cell and folds its bands.", "Excitations within a partly filled d shell can absorb light far below this gap.", "The remaining notes are on the crystal's structure and ground state.", "r²SCAN can choose the wrong magnetic order, or give one to a crystal that really has none."], "values": {"band_gap_eV": 2.65, "gap_type": "indirect, but nearly direct", "least_direct_gap_eV": 2.66, "sizes_of_the_largest_moments_within_atomic_spheres_μB": {"Pd": 0.6}}, "structure": {"cell": {"a": 7.207, "b": 7.887, "c": 10.389}, "sites": [["Cs", "4e", 0, 0.25, 0.6139], ["Zn", "4c", 0.25, 0.25, 0.25], ["Pd", "4a", 0, 0, 0], ["F", "4e", 0, 0.25, 0.3174], ["F", "4e", 0, 0.25, 0.9184], ["F", "16j", 0.1987, 0.0586, 0.1214]], "relaxed_in": "r²SCAN", "starting_structure": "a calculated one from the Alexandria database"}, "ground_state": {"method": "r²SCAN", "program": "dft", "energy_above_hull_meV_per_atom": 15, "band_gap_eV": 0.93, "magnetic_order": "antiferromagnetic"}, "run_times": {"this_property": ["HSE06 single point with band energies (36 atoms, 18 k-points, bands at 7 k-points, spin-polarised): 1.9 min on 32 vCPUs (Intel Xeon)."]}}